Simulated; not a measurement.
{"material": "amorphous SiO₂/largely crystalline HfO₂ with an oxide layer of 75% B and 25% Lu", "family": "dipole layers between amorphous silica and largely crystalline hafnia", "design": {"dopant": "Lu", "codopant": "B", "share": 75}, "added_cations_1e14_per_cm2": {"B": 5.44, "Lu": 1.81}, "method": "Learned potentials made this structure. NEP89 quenched the two films, and PET-MAD relaxed them, and then, with every mass set to 25 u, melted the middle of the stack at 5000 K, held it at 3200 K for 4.5 ps, cooled it to 1400 K in 9 ps and then to 100 K, and relaxed it. r²SCAN at 500 eV (PAW, Γ point, dipole correction) then relaxed it for up to 12 steps, towards 0.12 eV/Å. Atoms tagged 0 stayed where the potentials put them, and those tagged 2 moved as one body. The undoped stacks' and crystalline oxides' values were calculated beforehand in the DFT code, with the same PAW files. A threshold shift is the vacuum step of a blank, which is the same stack with a layer of HfO₂, less this stack's.", "check_against_measurements": "This method missed its check: for six elements, differences between mean shifts were 0.32 V off, where 0.25 was allowed and predicting no change gives 0.44. That supports a large change's direction, and not its size. The other quantities are unchecked. No measured shift was compared for B. No measured shift was compared for Lu.", "limits": "There is no silicon channel, gate metal or fixed charge, and the layer was put at the interface by hand. The potentials have no explicit long-range electrostatics. PET-MAD's energies favour large dipoles more than r²SCAN's do, so it probably exaggerates differences between layers. The slab's free faces can set its gap. The melt's height is fixed by an assumed volume for each oxide, which the added thickness mostly repeats.", "note": "This is one small glass. Its step scatters from glass to glass by 0.6 to 1.2 V, depending on the layer, so only the mean of many is a prediction. A state's shares are as the DFT code divides it among the atoms, and another division would give other shares.", "zero_of_the_shifts": "The blank only adds HfO₂ to HfO₂, which should shift nothing, yet its vacuum step lies 0.26 ± 0.05 V from that of the stack with no layer, for an unknown cause. So the zero of these shifts is unsure by about that much, and those from the blank were mostly more negative than the measured ones. This layer's mean shift is negative from the blank and positive from the stack with no layer, so the calculation doesn't show which way it moves a threshold.", "threshold_shift_of_all_cells_V": {"mean": -0.133, "standard_error": 0.079, "cells": 128, "mean_from_the_stack_with_no_layer": 0.132}, "r2SCAN": {"vacuum_step_hafnia_less_silica_eV": -2.42, "slab_gap_eV": 3.406, "highest_filled_state_shares": {"O": 0.88, "Si": 0.01, "Hf": 0.03, "Lu": 0.08, "B": 0.0}, "lowest_empty_state_shares": {"O": 0.39, "Si": 0.0, "Hf": 0.61, "Lu": 0.0, "B": 0.0}, "threshold_shift_V": 0.743, "largest_force_left_eV_per_angstrom": 0.048, "dopants": {"B": {"effective_coordination_number": 2.78, "oxygen_bond_angstrom": 1.354, "share_of_its_oxygens_on_Si": 0.31, "share_of_its_oxygens_on_Hf": 0.56}, "Lu": {"effective_coordination_number": 3.88, "oxygen_bond_angstrom": 2.103, "share_of_its_oxygens_on_Si": 0.5, "share_of_its_oxygens_on_Hf": 0.38}}, "Si_O_Si_bridges": 42, "oxygens_on_one_Si": 12, "O_O_bonds": 0}, "structure_from_the_learned_potentials": {"cell_angstrom": [10.5, 10.5, 29.0], "elements": "O O O O Si O O Si Si Si O O Si O O O O Si Si O O O O O Si Si O Si O O O O O Si Si Si O Si Si Si Si O O O O O O Si O O O O O O O O O O Si Si Si O O Si O O Si O O O Si O O O Hf O O Hf O O O Hf O O Hf O Hf Hf O O O O Hf Hf Hf O O O Hf Hf O O O O O O O Hf Hf Hf Hf O O Hf Hf O O O O Hf O O Hf Hf O Hf O Hf O O O Hf O O O O O O Hf O O O O O Lu O Lu B O O B B O B O O B O O O O O O B", "tags": "01001011111001110110111010011010100000000111001001101010000100000110111021211212122221222112111221122222221111111222111112112112121212122222121111111111111111111111", "positions_angstrom": [[6.782, 2.084, 7.578], [9.081, 8.038, 10.977], [2.41, 1.189, 8.375], [6.141, 0.869, 5.338], [1.851, 5.768, 11.756], [6.708, 7.78, 6.607], [4.52, 8.813, 10.842], [10.314, 2.22, 10.992], [9.98, 4.908, 9.796], [5.812, 8.099, 11.534], [5.462, 4.938, 13.151], [4.824, 8.987, 5.459], [7.979, 6.825, 7.025], [2.959, 1.044, 14.146], [3.043, 4.66, 12.032], [0.798, 5.262, 10.629], [10.348, 5.186, 8.26], [2.737, 2.006, 9.745], [8.191, 7.219, 9.898], [9.706, 1.882, 7.981], [1.371, 2.224, 10.601], [5.078, 7.17, 12.663], [8.604, 5.679, 10.135], [5.014, 4.557, 7.775], [5.143, 1.363, 11.214], [10.426, 5.354, 6.645], [1.465, 5.712, 6.193], [1.045, 6.914, 16.063], [2.216, 9.487, 12.072], [2.702, 5.34, 8.471], [9.561, 3.421, 10.247], [10.083, 3.88, 6.088], [10.1, 2.572, 12.633], [9.359, 0.531, 8.815], [7.016, 2.098, 5.965], [4.957, 0.007, 6.066], [5.346, 5.989, 5.517], [6.513, 0.741, 8.435], [1.21, 9.049, 8.099], [5.143, 7.518, 6.126], [9.977, 2.309, 6.434], [6.62, 7.453, 10.251], [5.184, 2.935, 11.68], [1.004, 5.862, 13.096], [9.336, 6.486, 6.149], [7.905, 10.429, 8.454], [3.652, 1.05, 10.659], [2.366, 6.455, 7.344], [0.948, 1.643, 6.099], [7.076, 8.65, 12.455], [6.144, 1.138, 9.944], [7.331, 5.355, 7.214], [9.677, 8.684, 13.416], [8.602, 1.874, 5.625], [3.576, 3.36, 9.504], [1.222, 7.476, 7.889], [6.362, 3.542, 5.565], [3.753, 7.246, 6.99], [2.174, 0.802, 6.779], [2.863, 8.675, 10.844], [5.979, 4.816, 6.495], [10.334, 9.829, 8.374], [5.356, 10.391, 7.664], [4.13, 4.898, 9.092], [1.809, 9.721, 6.751], [2.207, 9.163, 9.431], [4.631, 4.434, 11.812], [3.577, 0.885, 5.959], [9.587, 0.885, 10.401], [2.53, 7.102, 11.13], [8.549, 7.895, 12.532], [8.545, 7.534, 8.344], [7.605, 5.648, 21.835], [9.353, 6.976, 20.015], [2.353, 6.767, 22.132], [2.228, 1.782, 19.928], [10.396, 4.339, 19.254], [9.355, 1.515, 22.133], [8.413, 9.518, 18.521], [7.603, 8.174, 21.643], [6.92, 7.761, 17.38], [4.103, 4.183, 23.232], [4.095, 2.927, 21.649], [5.853, 8.14, 23.595], [2.353, 1.518, 22.133], [5.509, 0.448, 12.454], [5.855, 6.766, 22.127], [4.102, 9.432, 23.23], [2.356, 5.333, 23.662], [2.912, 4.269, 18.886], [7.666, 5.592, 18.506], [0.6, 8.173, 21.646], [7.587, 7.82, 19.347], [0.417, 2.453, 19.227], [4.002, 2.683, 19.427], [5.856, 5.332, 23.655], [0.601, 2.924, 21.651], [9.403, 1.406, 20.028], [6.889, 5.89, 16.643], [5.854, 1.516, 22.132], [9.354, 2.888, 23.603], [2.351, 8.14, 23.601], [5.853, 0.08, 23.658], [2.354, 0.082, 23.659], [4.103, 0.401, 21.84], [7.603, 2.924, 21.648], [7.505, 4.24, 15.467], [7.625, 9.634, 16.533], [4.15, 5.827, 18.962], [7.53, 0.739, 19.324], [4.477, 8.923, 19.685], [2.47, 6.714, 19.992], [6.313, 9.475, 19.853], [0.603, 9.429, 23.23], [7.604, 9.428, 23.228], [9.354, 0.078, 23.66], [0.039, 2.028, 17.322], [5.093, 5.603, 17.196], [8.829, 0.746, 16.217], [7.346, 4.009, 19.698], [3.442, 9.105, 14.879], [7.604, 0.399, 21.841], [4.36, 7.81, 15.981], [1.876, 10.011, 13.893], [9.353, 8.137, 23.598], [0.586, 6.185, 19.362], [2.643, 6.736, 15.891], [7.605, 4.182, 23.228], [7.738, 2.631, 18.503], [9.352, 5.331, 23.657], [4.583, 2.104, 17.604], [0.604, 4.18, 23.235], [5.862, 1.69, 20.096], [5.852, 2.891, 23.6], [4.141, 0.063, 18.621], [0.604, 0.397, 21.84], [0.606, 5.646, 21.841], [2.352, 2.891, 23.605], [9.355, 6.765, 22.128], [4.095, 8.176, 21.646], [5.406, 4.302, 19.642], [4.102, 5.65, 21.84], [6.32, 0.46, 17.639], [0.671, 8.37, 15.217], [9.848, 4.969, 13.853], [8.471, 6.387, 13.115], [4.919, 0.43, 14.396], [5.013, 0.852, 17.889], [8.802, 8.326, 15.588], [0.744, 7.076, 17.67], [10.249, 1.826, 13.833], [9.761, 1.733, 16.227], [4.077, 7.854, 18.06], [6.854, 3.161, 15.214], [9.918, 2.525, 15.002], [4.921, 5.325, 10.423], [9.84, 8.461, 14.75], [5.729, 6.584, 14.891], [0.168, 0.579, 13.862], [10.471, 5.814, 15.599], [5.683, 7.0, 19.987], [5.875, 9.372, 15.597], [6.241, 2.114, 14.969], [5.478, 6.235, 13.566]]}, "structure_after_r2SCAN": {"cell_angstrom": [10.5, 10.5, 29.0], "elements": "O O O O Si O O Si Si Si O O Si O O O O Si Si O O O O O Si Si O Si O O O O O Si Si Si O Si Si Si Si O O O O O O Si O O O O O O O O O O Si Si Si O O Si O O Si O O O Si O O O Hf O O Hf O O O Hf O O Hf O Hf Hf O O O O Hf Hf Hf O O O Hf Hf O O O O O O O Hf Hf Hf Hf O O Hf Hf O O O O Hf O O Hf Hf O Hf O Hf O O O Hf O O O O O O Hf O O O O O Lu O Lu B O O B B O B O O B O O O O O O B", "tags": "01001011111001110110111010011010100000000111001001101010000100000110111021211212122221222112111221122222221111111222111112112112121212122222121111111111111111111111", "positions_angstrom": [[6.782, 2.084, 7.578], [9.049, 8.175, 10.893], [2.41, 1.189, 8.375], [6.141, 0.869, 5.338], [1.849, 5.891, 11.717], [6.708, 7.78, 6.607], [4.497, 8.963, 10.718], [10.282, 2.286, 10.914], [9.949, 4.956, 9.791], [5.776, 8.252, 11.416], [5.402, 5.16, 13.154], [4.824, 8.987, 5.459], [7.979, 6.825, 7.025], [2.789, 1.463, 13.684], [3.017, 4.77, 12.022], [0.73, 5.296, 10.699], [10.348, 5.186, 8.26], [2.722, 2.037, 9.724], [8.167, 7.271, 9.883], [9.706, 1.882, 7.981], [1.341, 2.282, 10.54], [4.994, 7.354, 12.529], [8.597, 5.747, 10.186], [5.014, 4.557, 7.775], [5.139, 1.488, 11.187], [10.426, 5.354, 6.645], [1.465, 5.712, 6.193], [0.94, 7.431, 15.93], [2.175, 9.524, 12.011], [2.702, 5.34, 8.471], [9.512, 3.455, 10.145], [10.083, 3.88, 6.088], [10.08, 2.695, 12.52], [9.359, 0.531, 8.815], [7.016, 2.098, 5.965], [4.957, 0.007, 6.066], [5.346, 5.989, 5.517], [6.513, 0.741, 8.435], [1.21, 9.049, 8.099], [5.143, 7.518, 6.126], [9.977, 2.309, 6.434], [6.59, 7.519, 10.194], [5.174, 3.061, 11.698], [1.068, 6.146, 13.08], [9.336, 6.486, 6.149], [7.905, 10.429, 8.454], [3.647, 1.127, 10.67], [2.366, 6.455, 7.344], [0.948, 1.643, 6.099], [7.011, 8.859, 12.317], [6.139, 1.201, 9.933], [7.331, 5.355, 7.214], [9.588, 9.094, 13.231], [8.602, 1.874, 5.625], [3.579, 3.378, 9.504], [1.222, 7.476, 7.889], [6.362, 3.542, 5.565], [3.753, 7.246, 6.99], [2.174, 0.802, 6.779], [2.857, 8.748, 10.78], [5.979, 4.816, 6.495], [10.334, 9.829, 8.374], [5.356, 10.391, 7.664], [4.13, 4.898, 9.092], [1.809, 9.721, 6.751], [2.205, 9.227, 9.386], [4.609, 4.561, 11.816], [3.577, 0.885, 5.959], [9.573, 0.913, 10.397], [2.547, 7.16, 10.997], [8.503, 8.18, 12.436], [8.545, 7.534, 8.344], [7.382, 6.4, 21.666], [9.149, 7.716, 19.846], [2.131, 7.52, 21.962], [2.017, 2.51, 19.785], [10.176, 5.065, 19.107], [9.133, 2.268, 21.964], [8.198, 10.197, 18.367], [7.38, 8.927, 21.474], [6.828, 8.36, 17.187], [3.881, 4.936, 23.062], [3.872, 3.679, 21.479], [5.631, 8.892, 23.425], [2.13, 2.271, 21.964], [5.512, 0.617, 12.461], [5.633, 7.518, 21.957], [3.88, 10.185, 23.06], [2.134, 6.086, 23.492], [2.681, 4.983, 18.704], [7.462, 6.242, 18.424], [0.378, 8.926, 21.476], [7.37, 8.501, 19.17], [0.213, 3.191, 19.081], [3.782, 3.402, 19.238], [5.634, 6.084, 23.486], [0.379, 3.677, 21.481], [9.162, 2.176, 19.863], [6.766, 6.447, 16.522], [5.632, 2.269, 21.962], [9.132, 3.641, 23.434], [2.128, 8.893, 23.432], [5.631, 0.833, 23.489], [2.132, 0.835, 23.49], [3.88, 1.154, 21.67], [7.38, 3.676, 21.478], [7.319, 4.698, 15.498], [7.455, 10.255, 16.356], [3.931, 6.532, 18.798], [7.316, 1.438, 19.083], [4.249, 9.631, 19.493], [2.264, 7.462, 19.836], [6.083, 10.185, 19.653], [0.381, 10.182, 23.061], [7.382, 10.181, 23.059], [9.132, 0.831, 23.49], [-0.142, 2.709, 17.201], [4.951, 6.293, 17.084], [8.584, 1.455, 16.172], [7.088, 4.638, 19.543], [3.261, 9.693, 14.882], [7.382, 1.152, 21.672], [4.252, 8.33, 15.836], [1.771, 10.371, 13.697], [9.13, 8.89, 23.428], [0.377, 6.9, 19.221], [2.54, 7.24, 15.798], [7.383, 4.935, 23.059], [7.492, 3.332, 18.273], [9.13, 6.084, 23.488], [4.366, 2.811, 17.418], [0.382, 4.933, 23.065], [5.68, 2.448, 19.916], [5.63, 3.644, 23.43], [3.915, 0.788, 18.463], [0.382, 1.15, 21.671], [0.383, 6.399, 21.672], [2.13, 3.643, 23.436], [9.133, 7.518, 21.959], [3.873, 8.929, 21.476], [5.157, 5.018, 19.495], [3.88, 6.402, 21.671], [6.078, 1.125, 17.43], [0.573, 8.818, 15.034], [9.87, 5.313, 13.829], [8.465, 6.725, 13.143], [4.706, 0.954, 14.282], [4.788, 1.551, 17.703], [8.731, 9.075, 15.438], [0.608, 7.719, 17.515], [10.172, 2.134, 13.787], [9.585, 2.359, 16.124], [3.921, 8.544, 17.872], [6.647, 3.657, 15.163], [9.829, 3.017, 14.842], [4.912, 5.39, 10.404], [9.753, 9.021, 14.58], [5.623, 6.985, 14.767], [0.052, 0.896, 14.056], [10.38, 6.285, 15.552], [5.456, 7.719, 19.826], [5.726, 9.884, 15.437], [6.025, 2.635, 14.841], [5.387, 6.489, 13.489]]}, "run_times": ["melt and quench of 2 cells with the learned potential PET-MAD, 64 runs (164 atoms): 1,990 to 3,538 s each on 4 vCPUs (AMD EPYC, Intel Xeon).", "r²SCAN relaxation, 128 runs (164 atoms): 103 to 1,039 s each on 16 vCPUs (AMD EPYC, Intel Xeon).", "HSE06 single point, 4 runs (164 atoms): 439 to 869 s each on 16 vCPUs (AMD EPYC, Intel Xeon)."]}